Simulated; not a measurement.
{"formula": "TiBe12", "space_group": "I4/mmm", "property": "optical response and colour of a metal", "method": {"name": "r²SCAN", "program": "dft", "known_error": "In our tests on 21 metals, its reflectance near 633 nm missed the measured one by 4 percentage points in the median, but by 19 to 28 in copper, TiN and AuAl₂, and in an earlier test by 38 in VN."}, "notes": ["The spectrum is that of independent particles, without local fields or spin–orbit coupling. The free electrons' damping isn't calculated, but taken as 0.1 eV. The transitions between bands are smeared by 0.1 eV, and their lifetimes, which would smooth peaks and dips, are left out.", "A reflectance is a flat surface's at normal incidence, and the colour is that of its mirror reflection in daylight. They and ε are means over polarisations. The film is free-standing and has that mean ε, and the sunlight is AM1.5G. The sphere is far smaller than the wavelength, and a value for a range is a mean over photon energy.", "The lowest plasmon is taken as the first energy at which ε₁ rises through zero with an ε₂ under 2, or under 5 if that zero is sharp. The strongest peak of energy loss can lie far higher. Over 8 eV ε₁ often grazes zero, so the plasmon can be many eV wide, and another zero could have counted. Its energy hasn't been tested against measurement."], "values": {"unscreened_plasma_energy_of_free_electrons_eV": 5.19, "least_unscreened_plasma_energy_over_polarisations_eV": 4.41, "polarisation_of_plasmon_and_onset": "along c", "lowest_plasmon_eV": 19.42, "interband_onset_eV": null, "reflectance_percent": {"450 nm": 48, "550 nm": 50, "633 nm": 53, "650 nm": 53}, "permittivity_at_633_nm": {"ε1": -0.77, "ε2": 18}, "interband_ε2": {"0.5 eV": 39, "0.75 eV": 23, "1 eV": 20, "1.25 eV": 19, "1.5 eV": 23, "2 eV": 17, "3 eV": 13, "5 eV": 13}, "plasmonic_quality_−ε1/ε2_at_633_nm": 0.04, "colour_CIELAB": {"L*": 76, "a*": 3, "b*": 3, "C*": 4}, "sunlight_absorbed_by_an_opaque_piece_percent": 43, "daylight_through_a_10_nm_film_percent": 28, "width_of_hyperbolic_range_eV": 0.0, "absorption_of_a_small_sphere_in_water_um2_per_um3": {"400 to 700 nm": 16, "700 to 1350 nm": 6.1}, "mean_interband_ε2_from_800_to_2500_nm": 23}, "structure": {"cell": {"a": 7.321, "c": 4.151}, "sites": [["Ti", "2a", 0, 0, 0], ["Be", "8f", 0.25, 0.25, 0.25], ["Be", "8i", 0.3512, 0, 0], ["Be", "8j", 0.2829, 0.5, 0]], "relaxed_in": "r²SCAN", "starting_structure": "a calculated one from the Materials Project"}, "ground_state": {"method": "r²SCAN", "program": "dft", "energy_above_hull_meV_per_atom": 0, "magnetic_order": "none"}, "notes_on_the_results": {"notes": ["The free electrons' plasma energy is 5.19 eV (4.4 across c and 6.5 along c). The plasmon is given for light polarised along c, where the crystal conducts best. That polarisation's ε₁ first rises through zero at 2.44 eV, but with an ε₂ of 13 that is too damped to count as a plasmon. The lowest zero that is sharp, or has little loss, is the plasmon at 19.42 eV.", "For light polarised along c, the ε₂ of the transitions between bands is already over 1 at 0.3 eV, the lowest energy that is looked at, so no onset is given. A clear window, in which it stays under 1 just above the plasmon, is looked for only where the plasmon lies under 5 eV.", "The absorption of a small sphere of it in water has no strong, clear peak between 0.5 and 5 eV, but rises to 42 μm² per μm³ by 5 eV. The sphere's plasmon needs ε₁ near −3.5 and a small ε₂.", "From 1.23 eV to 1.74 eV, ε₁ is negative for one polarisation and positive for another, and that is the widest of several such stretches. But to count as hyperbolic it has to be larger in size than ε₂ in both, and no such range is 0.05 eV wide. Within that stretch it comes nearest at 1.42 eV, where ε is 6.1 + 22i across c and −6.6 + 24i along c."]}, "run_times": {"this_property": ["r²SCAN single point with independent-particle optics (13 atoms, 648 k-points, 45 empty bands): 2.9 min on 4 vCPUs (AMD EPYC)."]}}